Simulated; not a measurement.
{"formula": "KTlCdCl6", "space_group": "P312", "property": "Bader charges", "method": {"name": "r²SCAN+rVV10, with Bader's analysis of the density", "program": "our DFT code", "known_error": "In our tests on over 100 crystals, our DFT code's and VASP's mean charges of an element differed by 0.01 e in the median, and by about 0.3 e at most, in perchlorates, where our DFT code's match a calculation with all the electrons."}, "notes": ["A Bader charge is not an oxidation state: in a salt it's usually smaller, and in an alloy it also counts how the atoms share the space.", "Our own script averages the atoms' charges, and gives any maximum of the density on a bond between two like atoms of a non-metal or metalloid to those atoms.", "The values leave out spin–orbit coupling.", "The remaining notes are on the crystal's structure and ground state.", "The gap of a halide in r²SCAN+rVV10 is typically 25 to 35% too narrow, by our tests."], "structure": {"cell": {"a": 6.759, "c": 6.624}, "sites": [["K", "1a", 0, 0, 0], ["Tl", "1d", "1/3", "2/3", 0.5], ["Cd", "1f", "2/3", "1/3", 0.5], ["Cl", "6l", 0.0026, 0.3709, 0.273]], "relaxed_in": "r²SCAN+rVV10", "starting_structure": "a calculated one from the Alexandria database"}, "values": {"mean_charges_e": {"K": 0.87, "Tl": 1.41, "Cd": 1.23, "Cl": -0.59}, "mean_basin_volumes_Å3": {"K": 21.6, "Tl": 17.6, "Cd": 15.8, "Cl": 33.5}}, "ground_state": {"method": "r²SCAN+rVV10", "program": "our DFT code", "energy_above_hull_meV_per_atom": 5, "magnetic_order": "none"}, "notes_on_the_results": {"notes": ["The basins leave out 2% of the cell, where the density is under 0.001 electrons per bohr³."]}, "run_times": {"this_property": ["Our DFT code, r²SCAN+rVV10 single point with Bader charges (9 atoms, 150 k-points): 52 s on 4 vCPUs (Intel Xeon)."]}}